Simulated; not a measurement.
{"layers_of": "Cp", "formula": "C5H5", "series": "Only the coverage changes.", "abbreviations": {"Cp": "cyclopentadienyl, C5H5"}, "face": "NiSi(111)", "about": "Part of a network of reactions for the thermal atomic layer deposition of NiSi on itself. The slab was cut from the crystal at rev-vdW-DF2's lattice (a = 5.156, b = 3.364, c = 5.600 Å), and is 8.2 Å thick, with its lowest 57% of atoms held and Ni and Si outermost. In rev-vdW-DF2 it had the lowest surface energy, by only 1 to 3%, of 39 endings of 9 low-index faces that aren't polar, each in its smallest cell, at chemical potentials midway between those of the film's equilibria with its two neighbouring solids. In rev-vdW-DF2's tests of this slab with Cl, CO and an adatom, a finer k-mesh than the energies' moved an energy of adsorption by up to 0.01 eV (0.8%), a wider cell (where the site was the same) by 0.009 eV (0.7%), and more held layers by 0.03 eV (2.3%), where the percentages are of those energies' mean size.", "method": "Plane-wave PAW DFT in our DFT code. rev-vdW-DF2 made the structures and vibrations, from starts that learned potentials proposed, and r²SCAN+rVV10, optB88-vdW and RPBE are single points on those structures. optB88-vdW is close kin to rev-vdW-DF2, so their agreement shows little. RPBE has no dispersion, so it binds large fragments too weakly, to the slab and to each other. A star marks what is adsorbed. Energies are electronic, with no zero-point energy unless they say so. PET-MAD ran with D3 dispersion. The slab is Ni42Si48, with its lowest 51 atoms held, in a cell of 1.16 nm² by 27.5 Å, with a dipole correction. Its k-mesh is 2×2 shifted for structures and 3×3 shifted for energies, which are extrapolated from a Gaussian smearing of 0.2 eV. Each energy had a search for lower electronic states. rev-vdW-DF2's also tested for a magnet, and the other methods have spin only where it found one. Each layer is the lowest that was found with every copy whole and touching the slab, and with no atom of the slab over about 1.8 Å from its site. It has to repeat with the cell, so an order that doesn't fit is missed. Copies may not come within bonding distance, of about 1.25 single bonds, except by metal, Si or B atoms, or as bare P. Nothing here tests a layer against breaking up, or against a compound of the film. The cell holds only a few copies, and some counts can't pack evenly in it. So where the binding jumps, and by how much, depends on the cell as well as on the ligand. ", "known_errors": ["Against 9 binding energies of H, O and small molecules on Ru, Rh and Ir, derived from measurements, the mean absolute error was 0.33 eV (29% of the mean size) in rev-vdW-DF2, 0.49 (43%) in r²SCAN+rVV10, 0.33 (29%) in optB88-vdW and 0.29 (25%) in RPBE. In rev-vdW-DF2, all of them were too strong. RPBE's error is mostly that of NH₃ and two alkanes, which it binds too weakly or not at all. In rev-vdW-DF2, 7 differences between them of over 0.2 eV (0.61 on average) were 25% off, and 100% had the right sign. So rev-vdW-DF2 missed our pass mark (0.2 eV and 25%, with differences under 50% off and 85% right in sign). Trends between faces are barely tested. No measured case had a halogen, a precursor or a large ligand, or was on Mo or a compound.", "Against the 7 densest layers seen in vacuum on Ru and Rh, the mean absolute error was 0.10 of a layer (17% of the mean size) in rev-vdW-DF2, 0.14 (23%) in r²SCAN+rVV10, 0.10 (17%) in optB88-vdW and 0.08 (14%) in RPBE. Ours end where one more molecule binds by under 30 kT, partly at assumed temperatures, and Cl's and Br's were 56% and 31% too dense in rev-vdW-DF2, though slow sticking may limit the measured ones. Against 2 measured falls of binding with coverage on Ru, the mean absolute error was 0.18 eV (41% of the mean size) in rev-vdW-DF2, 0.15 (34%) in r²SCAN+rVV10, 0.18 (40%) in optB88-vdW and 0.07 (16%) in RPBE. So rev-vdW-DF2 met our pass mark (20% in the layers, and 0.2 eV and 50% in the falls). No measured case was of a large ligand, or on Mo or a compound.", "For 42 random fragments and faces, a search twice as long from another seed differed by 0.010 eV a copy on average over 216 counts (4% of their mean change with coverage), and 0.24 at worst, where no atom of the slab had moved by over 0.8 Å. Where one had, it was 0.037 eV a copy on average over 69 counts (11% of their mean change with coverage), and 0.23 at worst.", "In 54 random cases with no spin in the narrower cells, VASP's r²SCAN+rVV10 gave the changes in a copy's mean energy with coverage within 0.011 eV of this program's on average (2.4% of their mean size), and 0.05 eV at worst."], "search": "At each count the learned potential PET-MAD began 64 to 96 relaxations, of ordered and random arrangements and of changes to the lowest. Another learned potential also ranked the lowest, with short anneals. DFT relaxed up to 4 of each count, and a lower one may exist.", "reaction": "5 CH4(g) → (Cp)* + 7.5 H2(g)", "how_to_read": "A further copy's energy is the mean for those added since the row before. Structures have z from the clean slab's highest atom, and leave out H. Distances between copies leave out H.", "clean_face_in_rev-vdW-DF2": {"sides_Å": [[12.21, 0.0], [-3.64, 9.48]], "repeats_of_its_smallest_cell": 3, "work_function_eV": 4.92, "highest_atoms_Å": "Ni -0.80 9.46 -1.69; Ni 4.48 6.30 -1.69; Ni 9.76 3.14 -1.69; Ni 3.29 2.61 -1.37; Ni 4.93 8.94 -1.37; Ni -2.00 5.78 -1.37; Si 1.27 3.45 -0.60; Si 6.56 0.29 -0.60; Si 8.20 6.61 -0.60; Ni 5.72 2.53 -0.51; Ni 7.36 8.85 -0.51; Ni 0.44 5.69 -0.52; Si 0.93 0.04 -0.30; Si 2.57 6.36 -0.30; Si 7.86 3.20 -0.30; Si 4.21 4.40 -0.20; Si 9.50 1.24 -0.20; Si -1.07 7.57 -0.20; Ni 1.14 8.19 -0.25; Ni 6.43 5.03 -0.25; Ni -0.50 1.86 -0.25; Si 4.20 0.91 0.00; Si 5.84 7.23 0.00; Si -1.08 4.07 0.00"}, "layers": [{"copies": 1, "per_nm²": 0.9, "each_further_copy_eV": {"rev-vdW-DF2": 4.28, "r²SCAN+rVV10": 4.75, "optB88-vdW": 4.32, "RPBE": 5.93, "range": "1.65 eV, 34% of their mean size (0.47 eV without RPBE)", "signs": "agree"}, "in_rev-vdW-DF2": {"copies_by_their_bonds": {"C to 1 Si (×3)": 1}, "bonds_to_the_slab_Å": {"C–Si": "1.91 to 1.97"}, "mean_bader_charge_e": -1.73, "work_function_eV": 4.27, "largest_move_of_a_slab_atom_Å": 0.42, "structure_Å": "C 10.31 3.86 1.70; C 11.24 2.74 2.07; C 10.62 1.52 1.97; C 9.20 1.66 1.51; C 8.91 3.19 1.54"}}, {"copies": 2, "per_nm²": 1.7, "each_further_copy_eV": {"rev-vdW-DF2": 4.37, "r²SCAN+rVV10": 4.85, "optB88-vdW": 4.41, "RPBE": 6.1, "range": "1.73 eV, 35% of their mean size (0.48 eV without RPBE)", "signs": "agree"}, "mean_of_all_copies_eV": {"rev-vdW-DF2": 4.33, "r²SCAN+rVV10": 4.8, "optB88-vdW": 4.37, "RPBE": 6.01}, "in_rev-vdW-DF2": {"copies_by_their_bonds": {"C to 1 Si (×3)": 2}, "bonds_to_the_slab_Å": {"C–Si": "1.91 to 1.97"}, "to_the_nearest_other_copy_Å": "3.91", "mean_bader_charge_e": -1.77, "work_function_eV": 3.81, "largest_move_of_a_slab_atom_Å": 0.44, "structure_Å": "C 3.62 6.37 1.55; C 5.01 7.07 1.70; C 5.96 5.95 2.05; C 5.36 4.72 1.96; C 3.92 4.85 1.53; C 8.94 3.20 1.52; C 10.34 3.87 1.68; C 11.26 2.74 2.05; C 10.64 1.52 1.96; C 9.21 1.67 1.50"}}, {"copies": 3, "per_nm²": 2.6, "each_further_copy_eV": {"rev-vdW-DF2": 4.45, "r²SCAN+rVV10": 4.96, "optB88-vdW": 4.41, "RPBE": 6.18, "range": "1.77 eV, 35% of their mean size (0.55 eV without RPBE)", "signs": "agree"}, "mean_of_all_copies_eV": {"rev-vdW-DF2": 4.37, "r²SCAN+rVV10": 4.85, "optB88-vdW": 4.38, "RPBE": 6.07}, "in_rev-vdW-DF2": {"copies_by_their_bonds": {"C to 1 Si (×3)": 3}, "bonds_to_the_slab_Å": {"C–Si": "1.92 to 1.97"}, "to_the_nearest_other_copy_Å": "3.79 to 3.87", "mean_bader_charge_e": -1.79, "work_function_eV": 3.63, "largest_move_of_a_slab_atom_Å": 0.42, "structure_Å": "C 10.32 3.91 1.69; C 11.26 2.79 2.05; C 10.65 1.56 1.96; C 9.22 1.69 1.52; C 8.93 3.21 1.53; C 3.53 6.42 1.48; C 4.92 7.10 1.72; C 5.69 6.04 2.46; C 5.09 4.84 2.39; C 3.82 4.90 1.59; C -1.66 9.54 1.52; C -0.27 10.24 1.69; C 0.68 9.11 2.05; C 0.07 7.89 1.94; C -1.37 8.02 1.51"}}, {"copies": 4, "per_nm²": 3.5, "mean_of_all_copies_eV": {"rev-vdW-DF2": 4.92, "r²SCAN+rVV10": 5.44, "optB88-vdW": 4.9, "RPBE": 6.64}, "in_rev-vdW-DF2": {"copies_by_their_bonds": {"C to 1 Si (×3)": 2, "C to 1 Si": 1, "C to 1 Ni (×2); C to 1 Si (×3)": 1}, "bonds_to_the_slab_Å": {"C–Ni": "2.04 to 2.13", "C–Si": "1.92 to 2.00"}, "to_the_nearest_other_copy_Å": "3.02 to 3.33", "mean_bader_charge_e": -1.5, "work_function_eV": 3.84, "largest_move_of_a_slab_atom_Å": 1.06, "structure_Å": "C 7.84 7.06 3.41; C 6.97 5.91 3.56; C 5.85 6.12 2.82; C 5.94 7.44 2.12; C 7.25 7.97 2.58; C -1.83 9.68 1.45; C -0.44 10.30 1.76; C 0.09 9.33 2.78; C -0.57 8.16 2.73; C -1.61 8.16 1.64; C 9.99 3.95 1.74; C 10.65 3.02 2.72; C 10.08 1.79 2.68; C 8.97 1.73 1.68; C 8.65 3.23 1.46; C 3.20 4.73 1.19; C 1.83 4.01 1.27; C 0.81 5.10 1.50; C 1.42 6.36 1.35; C 2.91 6.25 1.24"}}, {"copies": 5, "per_nm²": 4.3, "mean_of_all_copies_eV": {"rev-vdW-DF2": 5.29, "r²SCAN+rVV10": 5.87, "optB88-vdW": 5.22, "RPBE": 6.97}, "in_rev-vdW-DF2": {"copies_by_their_bonds": {"C to 1 Si": 3, "C to 1 Si (×3)": 1, "C to 1 Ni (×2); C to 1 Si (×3)": 1}, "bonds_to_the_slab_Å": {"C–Ni": "2.05 to 2.07", "C–Si": "1.91 to 2.00"}, "to_the_nearest_other_copy_Å": "3.12 to 3.14", "mean_bader_charge_e": -1.1, "work_function_eV": 3.98, "largest_move_of_a_slab_atom_Å": 0.91, "structure_Å": "C 5.84 8.11 4.02; C 6.94 7.16 3.98; C 6.88 6.46 2.82; C 5.69 6.91 2.04; C 5.10 7.98 2.88; C 10.00 3.86 1.72; C 10.61 2.91 2.71; C 10.06 1.68 2.60; C 8.97 1.67 1.57; C 8.66 3.17 1.41; C 5.46 -0.09 3.24; C 4.33 -0.08 2.46; C 4.09 1.30 1.97; C 5.19 2.09 2.58; C 5.99 1.25 3.31; C 3.17 4.72 1.21; C 1.87 3.88 1.29; C 0.77 4.87 1.52; C 1.26 6.19 1.49; C 2.74 6.21 1.27; C -2.95 9.05 2.29; C -2.34 7.79 2.78; C -1.70 8.02 3.96; C -1.85 9.43 4.31; C -2.58 10.05 3.34"}}, {"copies": 6, "per_nm²": 5.2, "mean_of_all_copies_eV": {"rev-vdW-DF2": 5.68, "r²SCAN+rVV10": 6.33, "optB88-vdW": 5.56, "RPBE": 7.36}, "in_rev-vdW-DF2": {"copies_by_their_bonds": {"C to 1 Si": 6}, "bonds_to_the_slab_Å": {"C–Si": "1.92 to 1.95"}, "to_the_nearest_other_copy_Å": "3.01", "mean_bader_charge_e": -0.63, "work_function_eV": 4.08, "largest_move_of_a_slab_atom_Å": 0.25, "structure_Å": "C 9.20 1.47 1.85; C 7.87 1.46 2.52; C 8.02 1.00 3.79; C 9.39 0.60 4.01; C 10.10 0.83 2.87; C 10.83 7.79 1.85; C 9.51 7.79 2.52; C 9.65 7.34 3.79; C 11.02 6.94 4.01; C 11.73 7.16 2.87; C 3.90 4.62 1.85; C 2.57 4.62 2.52; C 2.72 4.16 3.79; C 4.09 3.77 4.01; C 4.80 4.00 2.87; C 5.59 6.64 4.08; C 4.26 7.16 3.85; C 4.18 7.66 2.58; C 5.53 7.56 1.95; C 6.34 6.82 2.95; C 10.83 3.50 4.08; C 9.50 4.02 3.83; C 9.45 4.52 2.56; C 10.80 4.41 1.95; C 11.59 3.66 2.96; C 0.33 9.80 4.07; C -1.00 10.31 3.86; C -1.09 10.81 2.59; C 0.25 10.73 1.95; C 1.07 9.98 2.94"}}], "denser_layers": "The search stopped once further copies bound over 3.5 eV more weakly than a lone one on PET-MAD. The last rows may lie past any real saturation.", "whether_the_methods_agree_on_further_copies": {"margin_eV": 0.05, "on_each_member's_sign": {"agree": 3, "disagree": 0}, "on_each_pair's_order": {"agree": 2, "disagree": 0, "too_close_to_tell": 1}}, "doubts": ["Some of these results are doubtful; see the notes after them."], "notes_on_the_results": {"doubts": ["With 4, 5 in the cell, atoms of the slab move by up to 1.1 Å, which the listed structures don't show. So those energies include a lifting of atoms or a rebuilding of the face, which wasn't searched for itself. They can lie several eV a cell above the lowest, so no further copy's energy is listed between such a row and the next."]}, "run_times": ["a search for a fragment's layers with the learned potential PET-MAD (160 atoms): 4,953 s on 16 vCPUs (AMD EPYC).", "anneals by molecular dynamics, and relaxations with a learned potential, and not DFT, 6 runs (100 to 150 atoms): 33 to 128 s each on one shared H100.", "relaxations with a learned potential, and not DFT, 6 runs (100 to 150 atoms): 1 to 4 s each on one shared H100.", "rev-vdW-DF2 relaxation of a slab in our DFT code, 22 runs (90 to 150 atoms): 40 to 390 s each on 16 vCPUs (AMD EPYC).", "rev-vdW-DF2 single point on a slab in our DFT code, with a search for lower electronic states, 8 runs (90 to 150 atoms): 25 to 515 s each on 16 vCPUs (AMD EPYC, Intel Xeon).", "r²SCAN+rVV10 single point on a slab in our DFT code, with a search for lower electronic states, 7 runs (90 to 150 atoms): 141 to 282 s each on 16 vCPUs (AMD EPYC).", "optB88-vdW single point on a slab in our DFT code, with a search for lower electronic states, 7 runs (90 to 150 atoms): 38 to 71 s each on 16 vCPUs (AMD EPYC).", "RPBE single point on a slab in our DFT code, with a search for lower electronic states, 7 runs (90 to 150 atoms): 40 to 77 s each on 16 vCPUs (AMD EPYC)."]}